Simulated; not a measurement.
{"formula": "La3PtNTe", "space_group": "P2_1/m", "property": "plasma frequency and Fermi velocity", "method": {"name": "r²SCAN+rVV10", "program": "The DFT code and BoltzTraP2 26.3.1", "known_error": "In our tests on 28 metals, its plasma frequencies missed the measured ones by 13% in the median and were mostly too high, most of all in the magnets Fe and FeSn, at 1.7 and 2.6 times the measured."}, "notes": ["BoltzTraP2 interpolated the bands from 432 irreducible k-points. The sums over the Fermi surface are at 300 K, without spin–orbit coupling. The plasma frequency is Drude's, unscreened. All electrons are taken to have one mean free path λ, which isn't calculated. Correlations that make electrons heavier are left out."], "caution": "Some of these results are doubtful; see the notes after them.", "structure": {"cell": {"a": 9.26, "b": 4.21, "c": 9.654, "beta": 103.69}, "sites": [["La", "2e", 0.0695, 0.25, 0.3472], ["La", "2e", 0.3359, 0.25, 0.9812], ["La", "2e", 0.6237, 0.25, 0.3404], ["Pt", "2e", 0.1474, 0.25, 0.6527], ["N", "2e", 0.585, 0.25, 0.1035], ["Te", "2e", 0.6741, 0.25, 0.7238]], "relaxed_in": "r²SCAN+rVV10", "starting_structure": "a calculated one from the Alexandria database"}, "values": {"plasma_frequency_eV": 0.77, "rms_fermi_velocity_1e5_m_per_s": 1.65, "resistivity_times_mean_free_path_1e-16_ohm_m2": 153, "lowest_plasma_frequency_eV": 0.64, "highest_plasma_frequency_eV": 0.91, "resistivity_times_mean_free_path_along_best_axis_1e-16_ohm_m2": 113, "resistivity_times_mean_free_path_along_worst_axis_1e-16_ohm_m2": 219}, "ground_state": {"method": "r²SCAN+rVV10", "program": "dft", "energy_above_hull_meV_per_atom": 101, "magnetic_order": "none"}, "notes_on_the_results": {"notes": ["The plasma frequency is 0.91 eV along b, 0.72 at 6° from the normal to the bc plane and 0.64 at 6° from c, with a root mean square of 0.77. On their own k-mesh, these sums have 0.25 states per eV and atom at the Fermi level.", "The resistivity times λ is 113 × 10⁻¹⁶ Ω m² along b, 160 at 17° from the normal to the bc plane and 219 at 17° from c, with a harmonic mean of 153.", "In this method it has few carriers, whose number rests on a slight overlap of the bands, so these figures are only rough."]}, "run_times": {"this_property": ["r²SCAN+rVV10 single point with band energies, 5 runs (12 atoms, 144 k-points): from 17 s (bands at 64 k-points) to 37 s (bands at 432 k-points) on 16 vCPUs (AMD EPYC), summing to 2.3 min.", "BoltzTraP2, band interpolation and Boltzmann transport, 3 runs (12 atoms, 5 bands): from 2 s (64 irreducible k-points) to 3 s (432 irreducible k-points) on 4 vCPUs (AMD EPYC), summing to 8 s.", "Together these used 38 vCPU-minutes."]}}